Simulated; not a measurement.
{"fragment": "CH2CH", "formula": "C2H3", "face": "NiSi(111)", "about": "Part of a network of reactions for the thermal atomic layer deposition of NiSi on itself. The slab was cut from the crystal at rev-vdW-DF2's lattice (a = 5.156, b = 3.364, c = 5.600 Å), and is 8.2 Å thick, with its lowest 57% of atoms held and Ni and Si outermost. In rev-vdW-DF2 it had the lowest surface energy, by only 1 to 3%, of 39 endings of 9 low-index faces that aren't polar, each in its smallest cell, at chemical potentials midway between those of the film's equilibria with its two neighbouring solids. In rev-vdW-DF2's tests of this slab with Cl, CO and an adatom, a finer k-mesh than the energies' moved an energy of adsorption by up to 0.01 eV (0.8%), a wider cell (where the site was the same) by 0.009 eV (0.7%), and more held layers by 0.03 eV (2.3%), where the percentages are of those energies' mean size.", "method": "Plane-wave PAW DFT. rev-vdW-DF2 made the structures and vibrations, from starts that learned potentials proposed, and r²SCAN+rVV10, optB88-vdW and RPBE are single points on those structures. optB88-vdW is close kin to rev-vdW-DF2, so their agreement shows little, and RPBE has no dispersion, so it binds large fragments too weakly. A star marks what is adsorbed. Each fragment is alone in its cell on a clean face, where a film that grows is crowded and rough. Energies are electronic, with no zero-point energy unless they say so. The slab is Ni42Si48, with its lowest 51 atoms held, in a cell of 1.16 nm² by 22.5 Å, with a dipole correction. Its k-mesh is 2×2 shifted for structures and 3×3 shifted for energies, which are extrapolated from a Gaussian smearing of 0.2 eV. Each energy had a search for lower electronic states. rev-vdW-DF2's also tested for a magnet, and the other methods have spin only where it found one. Free molecules and solids were relaxed in rev-vdW-DF2 too, in cells and meshes of their own, and each method has one cutoff for them and the slab. Atoms count as bonded within 1.22 times the sum of their covalent radii plus 0.1 Å, and hollows of different stacking aren't told apart. Wavenumbers are with the slab held still, so by the reduced mass the stretch of a bond to one of its atoms is too low, by up to about half where that atom is much the lighter.", "search": "The learned potential PET-MAD relaxed 40 starts, which were made by docking it at random sites. It then tried 16 changes to the lowest. Another learned potential relaxed 96 more starts. DFT relaxed 2 of the proposed structures.", "known_errors": ["Against 9 binding energies of H, O and small molecules on Ru, Rh and Ir, derived from measurements, the mean absolute error was 0.33 eV (29% of the mean size) in rev-vdW-DF2, 0.49 (43%) in r²SCAN+rVV10, 0.33 (29%) in optB88-vdW and 0.29 (25%) in RPBE. In rev-vdW-DF2, all of them were too strong. RPBE's error is mostly that of NH₃ and two alkanes, which it binds too weakly or not at all. In rev-vdW-DF2, 7 differences between them of over 0.2 eV (0.61 on average) were 25% off, and 100% had the right sign. So rev-vdW-DF2 missed our pass mark (0.2 eV and 25%, with differences under 50% off and 85% right in sign). Trends between faces are barely tested. No measured case had a halogen, a precursor or a large ligand, or was on Mo or a compound.", "A random 75 early fragments were searched again, about three times as hard and from another seed. In rev-vdW-DF2 that found a state over 0.1 eV lower (3% of a mean formation energy) in 6 of them, by at most 0.8 eV. The larger ones among them had had about 50 to 65 starts on PET-MAD, where later ones have 112."], "formation_energy_eV": {"reaction": "2 CH4(g) → CH2CH* + 2.5 H2(g)", "rev-vdW-DF2": 0.85, "r²SCAN+rVV10": 0.84, "optB88-vdW": 0.85, "RPBE": 1.54, "range": "0.70 eV, 69% of their mean size (0.01 eV without RPBE)", "signs": "agree"}, "in_rev-vdW-DF2": {"bonded": "C to 2 Si; C to 1 Si", "bonds_to_the_slab_Å": {"C1–Si(s)": [1.93, 1.95], "C3–Si(s)": [1.93]}, "own_bonds_Å": {"C1–H2": 1.1, "C1–C3": 1.55, "C3–H4": 1.1, "C3–H5": 1.1}, "bader_charge_e": -1.78, "bader_charges_e": {"C1": -1.24, "H2": 0.04, "C3": -0.61, "H4": 0.02, "H5": 0.02}, "work_function_eV": {"clean": 4.92, "with_it": 4.62}, "largest_move_of_a_slab_atom_Å": 0.24, "poses_and_their_eV_above_it_on_the_structures_mesh": [["C to 2 Si; C to 1 Si", 0.0], ["C to 2 Si; C to 1 Si", 0.51]], "structure_Å": "C1 0.00 0.00 1.09; H2 -0.64 -0.39 1.91; C3 1.13 0.94 1.58; H4 1.79 0.43 2.31; H5 0.71 1.84 2.07; Si(s) -1.05 0.84 -0.28; Si(s) 0.71 -1.30 -0.17; Si(s) 2.11 1.45 0.00"}, "run_times": ["a search for a fragment's poses with the learned potential PET-MAD (95 atoms): 251 s on 16 vCPUs (AMD EPYC).", "relaxations with a learned potential, and not DFT (95 atoms): 12 s on one shared H100.", "rev-vdW-DF2 relaxation of a slab, 3 runs (90 to 95 atoms): 40 to 79 s each on 16 vCPUs (AMD EPYC).", "rev-vdW-DF2 single point on a slab, with a search for lower electronic states, 3 runs (90 to 95 atoms): 17 to 412 s each on 16 vCPUs (AMD EPYC).", "r²SCAN+rVV10 single point on a slab, with a search for lower electronic states, 2 runs (90 to 95 atoms): 106 to 243 s each on 16 vCPUs (AMD EPYC).", "optB88-vdW single point on a slab, with a search for lower electronic states, 2 runs (90 to 95 atoms): 37 to 61 s each on 16 vCPUs (AMD EPYC).", "RPBE single point on a slab, with a search for lower electronic states, 2 runs (90 to 95 atoms): 27 to 42 s each on 16 vCPUs (AMD EPYC).", "rev-vdW-DF2 force constants of an adsorbate by finite differences in the DFT code (95 atoms): 695 s on 16 vCPUs (AMD EPYC)."]}